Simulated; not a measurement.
{"material": "CuPd(110) on YVO₄(110) (zircon structure)", "family": "metal films on oxides and halides", "design": {"metal": "CuPd(110)", "substrate": "YVO4(110)"}, "interface": "CuPd(110) on YVO₄(110) (zircon structure)", "metal_structure": "caesium chloride", "model": "A clean film on a clean face, at 0 K. It is strained to a common cell with at least six of its atoms to a layer, and never to a smaller one or a multiple of that, even where the two lattices match, so it usually meets the face at many different sites. The work of adhesion is the work to part them, or twice the metal's surface energy if that is less. The contact angle follows from it by the Young–Dupré equation.", "method": "r²SCAN+rVV10 with PAW at 450 eV, in the DFT code. The learned potential PET-MAD searched for the face's reconstruction and the film's placing, and DFT relaxed the lowest that it found, with the ceramic's lower half held and the film's outer layers rigid. There is no dipole correction. Each material's crystal and surface energy, and an insulator's band edges, were calculated once beforehand, and aren't among this design's timed runs.", "check_against_measurements": {"summary": "The work of adhesion was compared with published wetting, mostly read at second hand (Harding 1970, Ogino 1973, Li 1992, Gladkikh 2015, and others). Nearly all is of liquid drops, whose works were divided by 0.78, the median ratio of the liquids' measured tensions to the calculated surface energies. On 46 pairs, changes were 0.73 J/m² off, against 0.84 for predicting none, but changes of substrate alone were no better than predicting none, and Fe, Co and Ni on silica came out about 1 J/m² too low. So the least change is supported only for a change of metal. A single contact angle, fitted to all pairs, does better, at 0.60. Pairs that reacted in the laboratory were left out, though some are allowed here, such as Ti on MgO. The angle was not scored, and the height and the barrier are unchecked. Three pairs that were found later, on Y₂O₃ and BaTiO₃, were missed by 0.4 to 0.6 J/m², and leave those figures nearly as they are. Only 16 of the listed crystals were compared, so the rest are unchecked, as are films of Sb, Bi and compounds.", "properties": {"work of adhesion": {"bar": "missed, with an error in a change of 0.73 J/m² where at most 0.45 was allowed, and 73% of signs right where 80% were needed", "least_change_taken_as_resolved": "0.8 J/m²"}}, "failed": {"a work of adhesion's change between two substrates": "an error in a change of 0.68 J/m², against a bar of 0.45 and 0.60 for predicting no change"}}, "known_limit": "The work to part is the strained film's, while the metal's surface energy is the unstrained one. The contact angle, the cap on the work of adhesion and any interface energy therefore mix the two, and may be biased where the strain changes the film's area by over 5%, as it does in this cell. The size of that bias wasn't calculated.", "warnings": ["A barrier below about 1 eV may be no barrier at all, since r²SCAN's Fermi level stops near its own conduction edge, which lies up to 0.8 eV below HSE06's.", "There is no Hubbard U, and no spin unless the metal is a magnet, so electrons that pass to the oxide's cations are poorly described.", "The film is perfectly ordered, and none of its elements is let gather at a face. Its contact angle is only formal."], "work_of_adhesion_J_per_m2": 0.83, "work_to_part_J_per_m2": 0.83, "work_to_part_before_sides_relax_J_per_m2": 0.95, "work_to_part_by_PET_MAD_J_per_m2": 0.57, "given_back_as_sides_relax_J_per_m2": {"film": 0.02, "ceramic": 0.11}, "contact_angle_degrees": 125, "metal_surface_energy_J_per_m2": 1.95, "ceramic_surface_energy_mean_of_both_faces_J_per_m2": 1.07, "first_layer_above_highest_ceramic_atom_angstrom": 1.92, "first_layer_to_nearest_ceramic_atom": {"Cu–O": {"least_angstrom": 1.98, "mean_angstrom": 2.59, "film_atoms": 8, "film_atoms_near_the_least": 4, "near_means_within_angstrom": 0.35}, "Cu–Y": {"least_angstrom": 3.38, "mean_angstrom": 3.65, "film_atoms": 8, "film_atoms_near_the_least": 4, "near_means_within_angstrom": 0.35}, "Cu–V": {"least_angstrom": 2.98, "mean_angstrom": 3.73, "film_atoms": 8, "film_atoms_near_the_least": 2, "near_means_within_angstrom": 0.35}, "Pd–O": {"least_angstrom": 2.3, "mean_angstrom": 2.67, "film_atoms": 8, "film_atoms_near_the_least": 4, "near_means_within_angstrom": 0.35}, "Pd–Y": {"least_angstrom": 2.98, "mean_angstrom": 3.72, "film_atoms": 8, "film_atoms_near_the_least": 3, "near_means_within_angstrom": 0.35}, "Pd–V": {"least_angstrom": 3.21, "mean_angstrom": 3.58, "film_atoms": 8, "film_atoms_near_the_least": 5, "near_means_within_angstrom": 0.35}}, "in_the_top_angstrom_of_a_cell_of_the_bare_face": "2 O and 1 V", "area_angstrom2": 94.5, "film_principal_strains": [0.0152, -0.0645], "angle_as_laid_between_film_shortest_in_plane_bond_and_face_shortest_repeat_degrees": 7.9, "k_mesh": [4, 2, 1], "electron_barrier_with_HSE06_edges_eV": 0.48, "ceramic_HSE06_gap_on_its_mesh_eV": 4.5, "barrier_range_over_the_middle_atoms_eV": 0.22, "barrier_definition": "The bulk's HSE06 conduction edge, lined up on the electrostatic potential at the slab's middle atoms, less the slab's r²SCAN+rVV10 Fermi level. The range is the span of those atoms' line-ups. That span is between single sites of a thin, relaxed slab, and isn't the mean's error. In 173 test designs the innermost atoms alone moved the mean by at most about 0.25 eV.", "bulk_HSE06_and_r2SCAN_edges_seconds_on_16_CPUs": 278, "crystals": ["YVO₄ is indexed in I41/amd, with a = 7.105 Å, c = 6.272 Å, as DFT relaxed it. It started from the Crystallography Open Database's entry 9009764, which PET-MAD relaxed first.", "CuPd is indexed in Pm-3m, with a = 2.966 Å, as DFT relaxed it. It started from the Crystallography Open Database's entry 9008813, which PET-MAD relaxed first."], "structure_relaxed_by_PET_MAD": {"cell_angstrom": [[5.922, 0.0, 0.0], [-1.881, 15.961, 0.0], [0.0, 0.0, 28.81]], "elements": ["O", "O", "O", "O", "O", "O", "Y", "Y", "Y", "V", "V", "V", "O", "O", "O", "O", "O", "O", "O", "O", "O", "O", "O", "O", "Y", "Y", "Y", "V", "V", "V", "O", "O", "O", "O", "O", "O", "O", "O", "O", "O", "O", "O", "Y", "Y", "Y", "V", "V", "V", "O", "O", "O", "O", "O", "O", "O", "O", "O", "O", "O", "O", "Y", "Y", "Y", "V", "V", "V", "O", "O", "O", "O", "O", "O", "Pd", "Pd", "Pd", "Pd", "Pd", "Pd", "Pd", "Pd", "Cu", "Cu", "Cu", "Cu", "Cu", "Cu", "Cu", "Cu", "Pd", "Pd", "Pd", "Pd", "Pd", "Pd", "Pd", "Pd", "Cu", "Cu", "Cu", "Cu", "Cu", "Cu", "Cu", "Cu", "Pd", "Pd", "Pd", "Pd", "Pd", "Pd", "Pd", "Pd", "Cu", "Cu", "Cu", "Cu", "Cu", "Cu", "Cu", "Cu", "Pd", "Pd", "Pd", "Pd", "Pd", "Pd", "Pd", "Pd", "Cu", "Cu", "Cu", "Cu", "Cu", "Cu", "Cu", "Cu"], "positions_angstrom": [[2.979, 1.452, 5.5], [0.378, 6.772, 5.5], [3.699, 12.093, 5.5], [0.339, 3.871, 5.501], [3.66, 9.192, 5.501], [1.059, 14.512, 5.501], [4.62, 2.661, 6.578], [2.019, 7.982, 6.578], [-0.582, 13.302, 6.578], [2.958, 0.002, 6.372], [0.357, 5.322, 6.372], [3.678, 10.643, 6.372], [4.383, 0.364, 7.326], [1.782, 5.684, 7.326], [-0.82, 11.004, 7.326], [4.853, 4.96, 7.323], [2.252, 10.28, 7.323], [-0.35, 15.601, 7.323], [0.273, 2.24, 8.087], [3.594, 7.56, 8.087], [0.993, 12.881, 8.087], [3.044, 3.082, 8.085], [0.442, 8.402, 8.085], [3.763, 13.722, 8.085], [5.92, 0.0, 8.95], [3.319, 5.32, 8.95], [0.718, 10.641, 8.95], [1.659, 2.66, 9.0], [4.98, 7.98, 9.0], [2.379, 13.301, 9.0], [1.87, 1.245, 9.915], [-0.731, 6.565, 9.915], [2.59, 11.886, 9.915], [1.451, 4.076, 9.915], [4.772, 9.396, 9.915], [2.171, 14.716, 9.915], [4.407, 4.08, 10.608], [1.817, 9.394, 10.607], [-0.786, 14.715, 10.619], [4.828, 1.252, 10.605], [2.232, 6.569, 10.605], [-0.369, 11.887, 10.628], [2.958, -0.001, 11.502], [0.357, 5.324, 11.494], [3.687, 10.643, 11.505], [4.62, 2.665, 11.52], [2.021, 7.981, 11.522], [-0.578, 13.304, 11.542], [0.075, 3.115, 12.439], [3.392, 8.422, 12.458], [0.787, 13.751, 12.481], [3.25, 2.221, 12.454], [0.636, 7.535, 12.433], [3.976, 12.869, 12.478], [1.935, 4.912, 13.154], [-0.674, 10.21, 13.184], [2.647, 15.538, 13.159], [1.392, 0.434, 13.171], [4.728, 5.728, 13.195], [2.115, 11.092, 13.139], [1.654, 2.667, 13.937], [4.985, 7.984, 13.952], [2.377, 13.306, 13.978], [5.91, 0.025, 14.086], [3.314, 5.327, 14.097], [0.748, 10.616, 14.077], [3.42, 3.847, 14.987], [0.971, 9.124, 14.881], [4.167, 14.536, 15.014], [-0.198, 1.519, 14.92], [3.158, 6.822, 14.946], [0.609, 12.063, 15.021], [2.221, 13.301, 17.024], [2.51, 17.318, 16.796], [2.882, 21.415, 16.977], [2.98, 25.232, 16.907], [5.235, 13.396, 16.897], [5.509, 17.367, 16.86], [5.649, 21.25, 16.974], [6.061, 25.391, 16.869], [3.669, 11.374, 16.962], [3.812, 15.312, 16.986], [4.068, 19.308, 17.04], [4.495, 23.364, 17.006], [6.453, 11.331, 16.959], [6.862, 15.354, 16.965], [7.186, 19.389, 16.914], [1.301, 23.257, 16.87], [2.104, 11.369, 19.075], [2.377, 15.304, 19.109], [2.632, 19.332, 19.121], [2.9, 23.33, 19.058], [5.066, 11.31, 19.107], [5.353, 15.385, 19.085], [5.631, 19.296, 19.075], [5.905, 23.315, 19.109], [3.792, 13.35, 19.054], [3.952, 17.331, 18.985], [4.272, 21.319, 19.118], [4.562, 25.305, 19.004], [6.614, 13.332, 19.078], [7.013, 17.328, 18.934], [1.298, 21.317, 19.039], [1.534, 25.318, 19.022], [2.244, 13.343, 21.213], [2.514, 17.334, 21.213], [2.784, 21.324, 21.213], [3.054, 25.314, 21.213], [5.205, 13.343, 21.213], [5.475, 17.334, 21.213], [5.745, 21.324, 21.213], [6.015, 25.314, 21.213], [3.59, 11.348, 21.213], [3.86, 15.339, 21.213], [4.13, 19.329, 21.213], [4.4, 23.319, 21.213], [6.551, 11.348, 21.213], [6.821, 15.339, 21.213], [7.091, 19.329, 21.213], [1.439, 23.319, 21.213], [2.109, 11.348, 23.31], [2.379, 15.339, 23.31], [2.649, 19.329, 23.31], [2.919, 23.319, 23.31], [5.07, 11.348, 23.31], [5.34, 15.339, 23.31], [5.61, 19.329, 23.31], [5.88, 23.319, 23.31], [3.725, 13.343, 23.31], [3.995, 17.334, 23.31], [4.265, 21.324, 23.31], [4.535, 25.314, 23.31], [6.686, 13.343, 23.31], [6.956, 17.334, 23.31], [1.304, 21.324, 23.31], [1.574, 25.314, 23.31]]}, "structure_relaxed_by_DFT": {"cell_angstrom": [[5.922, 0.0, 0.0], [-1.881, 15.961, 0.0], [0.0, 0.0, 28.81]], "elements": ["O", "O", "O", "O", "O", "O", "Y", "Y", "Y", "V", "V", "V", "O", "O", "O", "O", "O", "O", "O", "O", "O", "O", "O", "O", "Y", "Y", "Y", "V", "V", "V", "O", "O", "O", "O", "O", "O", "O", "O", "O", "O", "O", "O", "Y", "Y", "Y", "V", "V", "V", "O", "O", "O", "O", "O", "O", "O", "O", "O", "O", "O", "O", "Y", "Y", "Y", "V", "V", "V", "O", "O", "O", "O", "O", "O", "Pd", "Pd", "Pd", "Pd", "Pd", "Pd", "Pd", "Pd", "Cu", "Cu", "Cu", "Cu", "Cu", "Cu", "Cu", "Cu", "Pd", "Pd", "Pd", "Pd", "Pd", "Pd", "Pd", "Pd", "Cu", "Cu", "Cu", "Cu", "Cu", "Cu", "Cu", "Cu", "Pd", "Pd", "Pd", "Pd", "Pd", "Pd", "Pd", "Pd", "Cu", "Cu", "Cu", "Cu", "Cu", "Cu", "Cu", "Cu", "Pd", "Pd", "Pd", "Pd", "Pd", "Pd", "Pd", "Pd", "Cu", "Cu", "Cu", "Cu", "Cu", "Cu", "Cu", "Cu"], "positions_angstrom": [[2.979, 1.452, 5.5], [0.378, 6.772, 5.5], [3.699, 12.093, 5.5], [0.339, 3.871, 5.501], [3.66, 9.192, 5.501], [1.059, 14.512, 5.501], [4.62, 2.661, 6.578], [2.019, 7.982, 6.578], [-0.582, 13.302, 6.578], [2.958, 0.002, 6.372], [0.357, 5.322, 6.372], [3.678, 10.643, 6.372], [4.383, 0.364, 7.326], [1.782, 5.684, 7.326], [-0.82, 11.004, 7.326], [4.853, 4.96, 7.323], [2.252, 10.28, 7.323], [-0.35, 15.601, 7.323], [0.273, 2.24, 8.087], [3.594, 7.56, 8.087], [0.993, 12.881, 8.087], [3.044, 3.082, 8.085], [0.442, 8.402, 8.085], [3.763, 13.722, 8.085], [5.92, 0.0, 8.95], [3.319, 5.32, 8.95], [0.718, 10.641, 8.95], [1.659, 2.66, 9.0], [4.98, 7.98, 9.0], [2.379, 13.301, 9.0], [1.87, 1.245, 9.915], [-0.731, 6.565, 9.915], [2.59, 11.886, 9.915], [1.451, 4.076, 9.915], [4.772, 9.396, 9.915], [2.171, 14.716, 9.915], [4.405, 4.08, 10.578], [1.815, 9.387, 10.573], [-0.793, 14.714, 10.589], [4.824, 1.257, 10.57], [2.235, 6.566, 10.574], [-0.369, 11.89, 10.59], [2.957, 0.003, 11.518], [0.358, 5.323, 11.517], [3.691, 10.639, 11.518], [4.618, 2.667, 11.501], [2.023, 7.976, 11.503], [-0.578, 13.304, 11.521], [0.077, 3.105, 12.415], [3.394, 8.407, 12.434], [0.784, 13.74, 12.459], [3.252, 2.232, 12.437], [0.638, 7.533, 12.413], [3.986, 12.872, 12.466], [1.922, 4.909, 13.139], [-0.688, 10.189, 13.141], [2.646, 15.513, 13.096], [1.41, 0.444, 13.135], [4.732, 5.722, 13.167], [2.117, 11.106, 13.076], [1.648, 2.666, 13.958], [4.995, 7.978, 13.97], [2.379, 13.305, 13.988], [5.905, 0.028, 14.024], [3.316, 5.322, 14.074], [0.753, 10.606, 14.009], [3.414, 3.827, 14.942], [0.987, 9.125, 14.814], [4.159, 14.562, 14.982], [-0.208, 1.506, 14.863], [3.174, 6.825, 14.909], [0.608, 12.034, 14.966], [2.195, 13.269, 16.962], [2.507, 17.345, 16.797], [2.904, 21.437, 16.924], [2.955, 25.211, 16.854], [5.251, 13.428, 16.887], [5.508, 17.36, 16.854], [5.618, 21.252, 16.916], [6.08, 25.42, 16.836], [3.712, 11.392, 16.944], [3.748, 15.291, 16.918], [4.065, 19.303, 17.002], [4.522, 23.401, 16.99], [6.403, 11.319, 16.891], [6.893, 15.361, 16.936], [7.183, 19.425, 16.881], [1.273, 23.237, 16.841], [2.08, 11.346, 19.01], [2.394, 15.322, 19.062], [2.625, 19.336, 19.073], [2.888, 23.322, 19.008], [5.089, 11.325, 19.068], [5.326, 15.367, 19.012], [5.638, 19.313, 19.021], [5.911, 23.323, 19.079], [3.752, 13.32, 19.009], [3.971, 17.351, 18.976], [4.27, 21.326, 19.068], [4.537, 25.287, 18.949], [6.65, 13.359, 19.055], [6.991, 17.321, 18.944], [1.295, 21.321, 18.965], [1.555, 25.33, 18.998], [2.242, 13.341, 21.159], [2.512, 17.331, 21.159], [2.782, 21.321, 21.159], [3.052, 25.312, 21.159], [5.203, 13.341, 21.159], [5.473, 17.331, 21.159], [5.743, 21.321, 21.159], [6.013, 25.312, 21.159], [3.588, 11.346, 21.159], [3.858, 15.336, 21.159], [4.128, 19.326, 21.159], [4.398, 23.316, 21.159], [6.549, 11.346, 21.159], [6.819, 15.336, 21.159], [7.089, 19.326, 21.159], [1.437, 23.316, 21.159], [2.107, 11.346, 23.256], [2.377, 15.336, 23.256], [2.647, 19.326, 23.256], [2.917, 23.316, 23.256], [5.068, 11.346, 23.256], [5.338, 15.336, 23.256], [5.608, 19.326, 23.256], [5.878, 23.316, 23.256], [3.723, 13.341, 23.256], [3.993, 17.331, 23.256], [4.263, 21.321, 23.256], [4.533, 25.312, 23.256], [6.684, 13.341, 23.256], [6.954, 17.331, 23.256], [1.302, 21.321, 23.256], [1.572, 25.312, 23.256]]}, "run_times": ["search of a film's placings with PET-MAD (136 atoms): 137 s on 16 vCPUs (AMD EPYC).", "r²SCAN+rVV10 relaxation of a slab, 5 runs (64 to 136 atoms): 67 to 331 s each on 16 vCPUs (AMD EPYC, Intel Xeon).", "r²SCAN+rVV10 levels of a slab (136 atoms): 249 s on 16 vCPUs (Intel Xeon)."]}